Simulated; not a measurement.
{"formula": "BaSrPd", "space_group": "Imma", "property": "relaxed structure and formation energy", "method": {"name": "r²SCAN", "program": "dft", "known_error": "On alloys and other crystals with few anions or none in our tests, it missed measured formation enthalpies by 0.05 eV per atom and volumes by 1.5% on average. Its competing phases and elements may have used any of our builds. Put on one zero, their energies agreed within 0.13 meV per atom in nine of ten, but about one magnetic run in fifty ended in another state."}, "notes": ["A learned potential took the relaxation's first steps, and DFT finished it. No distortion of lower symmetry was looked for, except any that an order of spins or orbitals brings, so the crystal may be unstable against one.", "The hull is built from a list of measured and predicted phases of these elements, in the same method. Most of those were relaxed by a learned potential and then loosely by DFT, which in a few left the potential's cell as it was.", "In our tests the cohesive energies of 22 transition metals missed by 0.4 eV per atom on average, and a compound carries its elements' errors in proportion.", "The states at the Fermi level are averaged over about 0.1 eV.", "The formation energy is relative to bcc Ba, fcc Sr (ferromagnetic in r²SCAN, unlike the real metal; the moments lower that metal by about 8 meV per Sr atom) and fcc Pd (ferromagnetic in r²SCAN, unlike the real metal; the moments lower that metal by about 10 meV per Pd atom).", "Our list of phases has no other structure of this formula, so none was compared."], "structure": {"cell": {"a": 6.156, "b": 6.318, "c": 13.186}, "sites": [["Ba", "4e", 0, 0.25, 0.1099], ["Sr", "4e", 0, 0.25, 0.6404], ["Pd", "4e", 0, 0.25, 0.8721]], "relaxed_in": "r²SCAN", "before_relaxation": {"source": "a calculated one from the Alexandria database", "space_group": "Imma", "cell": {"a": 6.165, "b": 6.39, "c": 13.097}, "sites": [["Ba", "4e", 0, 0.25, 0.1135], ["Sr", "4e", 0, 0.25, 0.6373], ["Pd", "4e", 0, 0.25, 0.8711]]}}, "values": {"formation_energy_eV_per_atom": -0.429, "energy_above_hull_meV_per_atom": 30, "cohesive_energy_eV_per_atom": 3.07, "band_gap_eV": 0.0, "states_at_fermi_level_per_eV_per_atom": 0.57, "unenhanced_sommerfeld_coefficient_mJ_per_K2_per_mol_of_atoms": 1.34, "density_g_per_cm3": 4.29, "volume_Å3_per_atom": 42.74, "magnetic_order": "none", "dimensions_of_bonding": 3, "is_polar": false, "nearest_neighbours_Å": {"Sr–Pd": 3.05, "Ba–Pd": 3.14}, "neighbours": {"Ba": "3 Pd (1 at 3.14 and 2 at 3.17 Å)", "Sr": "3 Pd (1 at 3.05 and 2 at 3.08 Å)", "Pd": "3 Sr (1 at 3.05 and 2 at 3.08 Å) and 3 Ba (1 at 3.14 and 2 at 3.17 Å)"}, "lowest_mixture_of_other_formulas": [{"formula": "Sr3Pd2", "space_group": "R-3", "share_of_atoms": 0.417, "formation_energy_eV_per_atom": -0.538, "structure_is_by_analogy": true}, {"formula": "Ba2SrPd", "space_group": "Immm", "share_of_atoms": 0.333, "formation_energy_eV_per_atom": -0.367, "structure_is_from": "Alexandria"}, {"formula": "Ba2Pd", "space_group": "R3m", "share_of_atoms": 0.25, "formation_energy_eV_per_atom": -0.452, "structure_is_from": "OQMD"}], "energy_above_that_mixture_meV_per_atom": 30}, "notes_on_the_results": {"notes": ["No lower state came from starting with parallel spins. The first, coarse run had moments, which died in the relaxation."]}, "run_times": {"relaxation_and_ground_state": ["The learned potential PET-MAD, first guess at the structure, which DFT may not use (6 atoms): 10 s on 4 vCPUs (AMD EPYC).", "r²SCAN single point, 4 runs (6 atoms): from 7 s (128 k-points, light settings) to 22 s (128 k-points, spin-polarised, light settings) on 4 vCPUs (Intel Xeon), summing to 56 s.", "r²SCAN relaxation, 2 runs (6 atoms): 17 s (360 k-points, 5 steps) and 24 s (147 k-points, spin-polarised, 6 steps) on 16 vCPUs.", "r²SCAN single point with band energies (6 atoms, 200 k-points, bands at 169 k-points): 8 s on 16 vCPUs (Intel Xeon).", "Together these used 17 vCPU-minutes."]}}